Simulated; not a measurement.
{"formula": "K2HgUI6", "space_group": "R3", "property": "orbital make-up of the electronic states", "method": {"name": "r²SCAN+U (U = 1 eV on uranium), with Löwdin's projections of the states", "program": "dft", "known_error": "We haven't tested it with a U on an f shell, and without a U another choice of orbitals often changes a share by 10 to 60% of itself, and typically moves a centre by 0.1 eV, or by 0.3 for an early metal's d and 0.7 for a metal's p."}, "notes": ["The DFT code projects the states on free atoms' orbitals, made orthogonal by Löwdin's method, and our own script averages over energy, so counts and shares are approximate.", "A shell's centre is the mean energy of the middle 80% of its filled states, over all its element's atoms, and its marks are the means around their 10% and 90% points. Its count includes its share of the bonds, so a formally empty shell has one too.", "Energies are from the valence-band top, and states are counted down to −12 eV, or −17 for K 3p, Hg 5d, U 6d and I 5p. A shell may have gaps between its marks, so its centre is a mean and needn't be a level. Weight in a distant band can pull a mark far out, and the centre too.", "The U lowers the filled states of the shell that it acts on and raises the empty ones, so these figures depend on its size.", "In reality the 5f states of U are much changed by spin–orbit coupling and by correlation, which are left out, so their figures are only a rough guide.", "The shares of the highest filled and the lowest empty state are means over any states that are degenerate with them. Those within 0.3 eV can differ, since a flatter band nearby can outweigh that state.", "The d shell of U is wide enough to take in part of the neighbours' states, so its weight in the filled states can be too high.", "These states are calculated without spin–orbit coupling, which would split Hg 5d and I 5p.", "The remaining notes are on the crystal's structure and ground state.", "The ground state's moments on uranium are the spins alone, without the orbital moments that spin–orbit coupling brings. The real moments on uranium, and their order, may be quite different, or they may vanish.", "In our tests on UO₂, CeO₂ and CeF₃, the gap in r²SCAN+U was about 1 to 3 eV too narrow (against the measured gaps in Chen and Kaltsoyannis, J. Phys. Chem. C 126, 11426, 2022; Lukens et al., Chemical Science, 2023; and Itoh et al., Journal of Luminescence, 2009).", "With spin–orbit coupling a gap in r²SCAN+U is usually too narrow, so it needn't be nearer the real one than the gap without.", "r²SCAN+U can choose the wrong magnetic order, or give one to a crystal that really has none."], "caution": "Some of these results are doubtful; see the notes after them.", "structure": {"cell": {"a": 8.567, "c": 24.279}, "sites": [["K", "3a", 0, 0, 0], ["K", "3a", 0, 0, 0.4764], ["Hg", "3a", 0, 0, 0.161], ["U", "3a", 0, 0, 0.6587], ["I", "9b", 0.022, 0.7262, 0.5847], ["I", "9b", 0.0548, 0.372, 0.3985]], "relaxed_in": "r²SCAN+U (U = 1 eV on uranium)", "starting_structure": "a calculated one from the Alexandria database"}, "values": {"filled_shells": {"K 3p": {"electrons_per_atom": 6.0, "centre_eV": -13.45, "lower_mark_eV": -13.6, "upper_mark_eV": -13.3}, "Hg 5d": {"electrons_per_atom": 10.0, "centre_eV": -4.44, "lower_mark_eV": -4.5, "upper_mark_eV": -4.4}, "U 6d": {"electrons_per_atom": 2.4, "centre_eV": null, "lower_mark_eV": null, "upper_mark_eV": -1.9}, "U 5f": {"electrons_per_atom": 2.8, "centre_eV": -1.19, "lower_mark_eV": -1.8, "upper_mark_eV": -0.6}, "I 5p": {"electrons_per_atom": 5.4, "centre_eV": -1.71, "lower_mark_eV": -2.7, "upper_mark_eV": -0.9}}, "shares_within_0.3_eV_of_the_valence_band_top_percent": {"I 5p": 43, "U 5f": 7, "U 6d": 1, "the rest": 49}, "shares_within_0.3_eV_of_the_conduction_band_bottom_percent": {"U 5f": 81, "I 5p": 16, "the rest": 2}, "shares_of_the_highest_filled_state_percent": {"I 5p": 43, "U 5f": 14, "the rest": 43}, "shares_of_the_lowest_empty_state_percent": {"U 5f": 84, "I 5p": 13, "the rest": 2}, "other_spins_edge_below_the_valence_band_top_eV": 0.21, "other_spins_edge_above_the_conduction_band_bottom_eV": 1.13, "top_and_bottom_have_opposite_spins": false}, "ground_state": {"method": "r²SCAN+U", "program": "dft", "energy_above_hull_meV_per_atom": 83, "magnetic_order": "ferromagnetic", "kind_of_order_is_decided_in_this_method": false}, "notes_on_the_results": {"notes": ["Part of U 6d lies far down, among the s bands, which pull its lower mark down to −11.9 eV, and can pull its centre too, which comes out at −3.40 eV, so neither is given as a value.", "The highest energy at which K 3p holds most of the states is −13.33 eV, and the next band begins 1.15 eV above that.", "The rest of the states lies in shells that aren't named, such as most elements' outer s, or in no orbital, as between the atoms. At the valence-band top it is so large that the named shells are a poor description. Most metals' empty p shells aren't projected on, so their neighbours' counts and shares take in part of that weight.", "The remaining notes are on the crystal's structure and ground state.", "The magnetic order is undecided, since the lowest states are too close to rank with confidence. The spins lie 8.6 Å or more apart and hardly couple, so they would be paramagnetic at all but the lowest temperatures.", "The gap depends on the order: in r²SCAN+U and on the same k-points, another state, with opposed spins and no net moment, has a gap that is 0.12 eV wider.", "The electrons with a U may settle in several states, and this is the lowest that a search found in this cell."]}, "run_times": {"this_property": ["r²SCAN+U single point with density of states (10 atoms, 4×4×4 k-mesh, 8×8×8 k-mesh for the density of states, spin-polarised): 3.6 min on 16 vCPUs (Intel Xeon)."]}}